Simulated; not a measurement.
{"formula": "Zr6RhSn2", "space_group": "P-62m", "property": "relaxed structure and formation energy", "method": {"name": "r²SCAN", "program": "dft", "known_error": "On alloys and other crystals with few anions or none in our tests, it missed measured formation enthalpies by 0.05 eV per atom and volumes by 1.5% on average. Its competing phases and elements may have used one too. Put on one zero, their energies agreed within 0.13 meV per atom in nine of ten, but about one magnetic run in fifty ended in another state."}, "notes": ["A learned potential took the relaxation's first steps, and DFT finished it. No distortion of lower symmetry was looked for, except any that an order of spins or orbitals brings, so the crystal may be unstable against one.", "The values with spin–orbit coupling rest on a further run, with no atom moved. All the others leave it out.", "The hull is built from a list of measured and predicted phases of these elements, in the same method. Most of those were relaxed by a learned potential and then loosely by DFT, which in a few left the potential's cell as it was.", "In our tests the cohesive energies of 22 transition metals missed by 0.4 eV per atom on average, and a compound carries its elements' errors in proportion.", "The states at the Fermi level are averaged over about 0.1 eV.", "A label such as Zr1 counts that element's sites, in the structure's order.", "The formation energy is relative to ω-Zr (lower in r²SCAN than its usual form), fcc Rh and grey Sn.", "Our list of phases has no other structure of this formula, so none was compared.", "r²SCAN puts grey tin, the reference for Sn, about 0.1 eV per atom too far below white tin, the metal (against the real difference in Mehl et al., arXiv:2010.07168). So a metal's formation energy can be about 0.1 eV too high for each Sn atom, as our fit to measured intermetallics also finds, with a wide scatter. That changes its energy above the hull only where elemental Sn is a competing phase."], "values": {"formation_energy_eV_per_atom": -0.577, "energy_above_hull_meV_per_atom": 0, "cohesive_energy_eV_per_atom": 5.7, "band_gap_eV": 0.0, "states_at_fermi_level_per_eV_per_atom": 0.92, "unenhanced_sommerfeld_coefficient_mJ_per_K2_per_mol_of_atoms": 2.17, "density_g_per_cm3": 7.47, "volume_Å3_per_atom": 21.93, "magnetic_order": "none", "formation_energy_with_spin_orbit_eV_per_atom": -0.578, "band_gap_with_spin_orbit_eV": 0.0, "states_at_fermi_level_with_spin_orbit_per_eV_per_atom": 0.92, "dimensions_of_bonding": 3, "is_polar": false, "nearest_neighbours_Å": {"Zr–Rh": 2.67, "Zr–Sn": 3.02}, "neighbours": {"Zr1": "4 Sn at 3.02 Å, 1 Rh at 3.22 Å and 8 Zr (6 at 3.32 and 2 at 3.51 Å)", "Zr2": "2 Rh at 2.67 Å (82° apart), 2 Sn at 3.08 Å and 10 Zr (6 at 3.32, 2 at 3.49 and 2 at 3.51 Å)", "Rh": "9 Zr (6 at 2.67 and 3 at 3.22 Å)", "Sn": "9 Zr (6 at 3.02 and 3 at 3.08 Å) and 2 Sn at 3.51 Å"}, "shortest_distances_of_other_pairs_Å": {"Rh–Rh": 3.51}, "lowest_mixture_of_other_formulas": [{"formula": "Zr5Sn3", "space_group": "P6_3/mcm", "share_of_atoms": 0.593, "formation_energy_eV_per_atom": -0.633, "structure_is_from": "the Materials Project"}, {"formula": "Zr7Rh3", "space_group": "P6_3mc", "share_of_atoms": 0.37, "formation_energy_eV_per_atom": -0.532, "structure_is_from": "Alexandria"}, {"formula": "Zr", "share_of_atoms": 0.037}], "energy_above_that_mixture_meV_per_atom": -5}, "structure": {"cell": {"a": 8.055, "c": 3.512}, "sites": [["Zr", "3f", 0.4002, 0, 0], ["Zr", "3g", 0.7498, 0, 0.5], ["Rh", "1a", 0, 0, 0], ["Sn", "2d", "1/3", "2/3", 0.5]], "relaxed_in": "r²SCAN", "before_relaxation": {"source": "a calculated one from the Open Quantum Materials Database", "space_group": "P-62m", "cell": {"a": 8.074, "c": 3.509}, "sites": [["Zr", "3f", 0.3987, 0, 0], ["Zr", "3g", 0.7475, 0, 0.5], ["Rh", "1a", 0, 0, 0], ["Sn", "2d", "1/3", "2/3", 0.5]]}}, "notes_on_the_results": {"notes": ["The relaxed crystal is itself among the listed phases, one built by analogy with a form of Zr₆CoSn₂.", "No lower state came from starting with parallel or opposed spins."]}, "run_times": {"relaxation_and_ground_state": ["The learned potential PET-MAD, first guess at the structure, which DFT may not use (9 atoms): 11 s on 4 vCPUs (AMD EPYC).", "r²SCAN single point, 13 runs (9 atoms): from 11 s (250 k-points, light settings) to 39 s (250 k-points, spin-polarised, light settings) on 4 vCPUs (AMD EPYC), summing to 5.9 min.", "r²SCAN single point, 5 runs (spin-polarised, light settings): from 25 s (9 atoms, 250 k-points) to 45 s (18 atoms, 180 k-points) on 16 vCPUs (AMD EPYC), summing to 2.8 min.", "r²SCAN relaxation (9 atoms, 275 k-points, 4 steps): 21 s on 4 vCPUs (AMD EPYC).", "r²SCAN relaxation (9 atoms, 504 k-points, 4 steps): 12 s on 16 vCPUs (AMD EPYC).", "r²SCAN single point with band energies (9 atoms, 275 k-points, bands at 118 k-points): 13 s on 16 vCPUs (AMD EPYC).", "r²SCAN single point with density of states (9 atoms, 128 k-points, 1,024-point k-mesh for the density of states): 30 s on 4 vCPUs (AMD EPYC).", "r²SCAN+SOC single point with density of states (9 atoms, 128 k-points, 1,024-point k-mesh for the density of states): 28 s on 16 vCPUs (AMD EPYC).", "Together these used 86 vCPU-minutes."]}}